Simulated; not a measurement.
{"formula": "Ba2Sn", "space_group": "Fm-3m", "property": "barrier to an atom's migration", "of": {"atom": "Sn", "mechanism": "interstitial", "path": "the easiest"}, "method": {"name": "HSE06 in a supercell, on paths from nudged elastic bands in the learned potential PET-MAD", "program": "The DFT code, with UPET 0.3.1 and ASE 3.30 for the paths", "known_error": "In our tests on 21 barriers of charged defects in insulators, nearly all of them vacancies, HSE06 missed the measured one by 0.16 eV on average and was too low in 17, where r²SCAN missed by 0.13 eV; none of those defects was neutral."}, "notes": ["The barrier is the least energy, above the lowest form of one isolated interstitial, at which the hops that were found join into an endless path. The energy to make the interstitial, its binding to other defects, and zero-point motion are left out.", "The supercell has 48 atoms and repeats every 14.6 Å, with the crystal's lattice held. The supercell is neutral, but its interstitial may pass charge to the crystal's bands, and a real one may be charged. The lattice is r²SCAN's, and HSE06's own could give another barrier.", "The potential's own figures and the hops' lengths come from structures that the learned potential PET-MAD relaxed and DFT didn't. The potential was trained on r²SCAN.", "HSE06 samples the supercell's whole zone with a mesh of 2 k-points.", "For such a defect a potential can be much farther from DFT than for a simple ion in a salt.", "The search follows a limited number of forms and hops, and can miss a lower path.", "Fixed settings of the search for hops, unless a run says otherwise: BFGS relaxes the defect's forms to 0.015 eV/Å or for 150 steps, whichever comes first. Each hop is first relaxed halfway along, in up to 5 of the roomiest ways past the atoms in between. Only hops that may bear on a barrier, and a few more, get a band, by one of those ways. Another way gets one only if its middle lies below that band's top, so a lower way can be missed. A band starts with 5 to 9 images between its ends, and has springs of 1 eV/Å² and the improved tangent. FIRE moves it to 0.3 eV/Å or for 25 steps, and then, with its top image climbing and looser limits for the others, to 0.04 eV/Å or for 80 steps. A band that passes a resting place is split there. A top image that hasn't settled is then moved on its own, by BFGS. A hop is given up if its ends relax to other places, if over 0.12 eV/Å is left on its top image, or if an atom jumps over 2.2 Å between images. In a larger cell BFGS relaxes each form and saddle to 0.01 eV/Å or for 110 steps, with a saddle kept from moving along its unstable mode, or along its band if none is found. It counts as lost there if its fastest atom's distance to one of its 4 nearest neighbours changes by over 0.3 Å. Any band still running 120 minutes into the search is stopped, and so is any relaxation at 180 minutes.", "Fixed settings of the denser bands in PET-MAD: up to 12 hops that still have no saddle, and may decide the easiest path or the barrier that was asked for, get such bands from two starts, and keep the lower. Those have 7 to 35 images between their ends, whatever number the run has set, and springs of 5 eV/Å². FIRE moves them whole for up to 250 steps, and only then do their top images climb, by BFGS. They are given up 220 minutes into the search, and in this potential the search's other two limits on time are 180 minutes longer than usual.", "Fixed settings of DFT's correction of a hop: it takes up to 10 quasi-Newton steps, which start from the potential's force constants and move no atom over 0.2 Å. They end once the next is predicted to change the energy by under 0.02 eV, or 0.06 after the last that is allowed, and that change is added. A saddle whose first forces reach 0.15 eV/Å (rms) is also tested by a step off it, if any step is left. HSE06 takes its own such steps after the semilocal functional's, from that one's geometry and force constants wherever it has settled the cell.", "The values leave out spin–orbit coupling."], "caution": "Some of these results are doubtful; see the notes after them.", "structure": {"cell": {"a": 8.425}, "sites": [["Ba", "8c", 0.25, 0.25, 0.25], ["Sn", "4a", 0, 0, 0]], "relaxed_in": "r²SCAN", "starting_structure": "a calculated one from the Alexandria database"}, "values": {"barrier_eV": 0.62, "path_crosses_the_crystal": "in all three directions", "hops_calculated_in_DFT": [{"between": "two like interstitial sites", "length_Å": 5.96, "direction": "along ⟨110⟩", "saddle_above_the_lowest_form_eV": 0.62}, {"between": "two like interstitial sites", "atoms_move_by_Å": [4.21, 4.21], "saddle_above_the_lowest_form_eV": 0.82}], "neighbours_of_the_moving_atom": {"at_the_limiting_saddle": "1 Sn at 2.91 Å and 3 Ba at 3.21 to 3.40 Å", "nearest_other_atom_there": "Sn at 3.94 Å", "nearest_Sn_there_had_they_not_moved": "2.74 Å"}, "by_the_learned_potential_alone": {"barrier_without_size_correction_eV": 1.36, "energies_along_the_limiting_hop_without_size_correction_eV": [0.0, 0.2, 0.95, 1.35, 1.09, 1.05, 1.08, 1.36, 0.93, 0.17, 0.0], "limiting_hop_bows_by_Å": 1.8}}, "ground_state": {"method": "r²SCAN", "program": "dft", "energy_above_hull_meV_per_atom": 44, "magnetic_order": "none"}, "notes_on_the_results": {"notes": ["As the potential relaxes it in this supercell, without DFT, the interstitial is at (0.00, 0.00, 0.50), with 8 Ba at 3.55 Å and 6 Sn at 4.31 to 4.38 Å.", "The search tries no hop longer than 6.3 Å, and the 0.62 eV hop is nearly that long, so it may have missed a lower path.", "The barrier isn't corrected for the strain between the defect and its periodic copies, which is often worth 0.1 eV. The potential's correction, from a cell of 192 atoms (23.8 Å), wasn't applied, since the potential misses HSE06's energy for a form or saddle here by over 0.2 eV.", "In the potential, and before any correction for the cell's size, the limiting hop has a resting place on the way, 0.31 eV below the saddle.", "For comparison, r²SCAN by the DFT code puts the limiting saddle 0.75 eV above the same form of the interstitial, in the same supercell, where HSE06 has 0.62.", "The supercell's net moment is 2.0 μB with the interstitial at rest, and 0.0 at the saddle. Each was started from one pattern of spins, and other states of the spins or orbitals, which weren't searched, could shift the barrier.", "On the interstitial as r²SCAN had relaxed it, HSE06 found forces of 0.03 eV/Å (rms), and took 1 step, which moved atoms by up to 0.12 Å. On the saddle as r²SCAN had relaxed it, HSE06 found forces of 0.04 eV/Å (rms), and took 1 step, which moved atoms by up to 0.20 Å.", "In the supercell the potential has 1.36 eV for the saddle that limits its own easiest path, and on the same structures, with no atom moved, a second potential, PET-OMat, has 0.85 eV.", "The remaining notes are on the crystal's structure and ground state.", "The crystal lies 44 meV per atom above another structure of this formula, one from the Materials Project in space group Pnma.", "In r²SCAN, a gap as narrow as this crystal's is often half the real one, or less."]}, "run_times": {"this_property": ["HSE06 single point (3 atoms, 4×4×4 k-mesh): 8 s on 16 vCPUs (Intel Xeon).", "HSE06 single point, 5 runs (49 atoms, 2 k-points, spin-polarised): 3.5 to 4.2 min each on 32 vCPUs (Intel Xeon), summing to 20 min.", "r²SCAN single point, 3 runs: from 4 s (3 atoms, 4×4×4 k-mesh) to 71 s (49 atoms, 2 k-points, spin-polarised) on 4 vCPUs (Intel Xeon), summing to 2.4 min.", "r²SCAN single point, 5 runs (49 atoms, 2 k-points, spin-polarised): 35 s to 2.9 min each on 16 vCPUs, summing to 5.9 min.", "The learned potential PET-MAD, relaxations and nudged elastic bands for an interstitial's hops, then single points of the smaller cell in PET-OMat (49 atoms, at least 2 paths, minima and saddles relaxed again with 193 atoms): 26 min on 16 vCPUs (AMD EPYC).", "The learned potential PET-MAD, finite-difference Hessian to precondition DFT's steps, 3 runs (49 atoms): 25 to 29 s each on 4 vCPUs (AMD EPYC), summing to 83 s.", "Together these used 19 vCPU-hours."]}}